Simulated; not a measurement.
{"formula": "Zr3Pd4Cu2", "space_group": "C2/m", "property": "orbital make-up of the electronic states", "method": {"name": "r²SCAN, with Löwdin's projections of the states", "program": "our DFT code", "known_error": "In our tests on 61 crystals, our DFT code and VASP agreed within 0.05 eV on a centre and 1 point on a share nine times in ten, but another choice of orbitals often changes a share by 10 to 60% of itself, and typically moves a centre by 0.1 eV, or by 0.3 for an early metal's d and 0.7 for a metal's p."}, "notes": ["Our DFT code projects the states on free atoms' orbitals, made orthogonal by Löwdin's method, and our own script averages over energy, so counts and shares are approximate.", "A shell's centre is the mean energy of the middle 80% of its filled states, over all its element's atoms, and its marks are the means around their 10% and 90% points. Its count includes its share of the bonds, so a formally empty shell has one too.", "Energies are from the Fermi level, and states are counted down to −12 eV, or −17 for Zr 4d. A shell may have gaps between its marks, so its centre is a mean and needn't be a level. Weight in a distant band can pull a mark far out, and the centre too.", "Densities of states are of both spins, and are converged to about 5%, except beside narrow peaks and in dips. Those at the Fermi level are averaged over about 0.1 eV, so beside a steep edge they take in its tail.", "The rest of the states lies in shells that aren't named, such as most elements' outer s, or in no orbital, as between the atoms. Most metals' empty p shells aren't projected on, so their neighbours' counts and shares take in part of that weight."], "structure": {"cell": {"a": 13.315, "b": 3.473, "c": 6.973, "beta": 112.27}, "sites": [["Zr", "2a", 0, 0, 0], ["Zr", "4i", 0.1348, 0, 0.6634], ["Pd", "4i", 0.2045, 0, 0.3197], ["Pd", "4i", 0.4738, 0, 0.6791], ["Cu", "4i", 0.3254, 0, 0.0011]], "relaxed_in": "r²SCAN", "starting_structure": "a calculated one from the Alexandria database"}, "values": {"filled_shells": {"Zr 4d": {"electrons_per_atom": 3.0, "centre_eV": -2.68, "lower_mark_eV": -5.1, "upper_mark_eV": -0.4}, "Pd 4d": {"electrons_per_atom": 9.2, "centre_eV": -3.65, "lower_mark_eV": -5.0, "upper_mark_eV": -2.1}, "Cu 3d": {"electrons_per_atom": 9.7, "centre_eV": -3.16, "lower_mark_eV": -4.2, "upper_mark_eV": -2.3}}, "states_at_the_fermi_level_per_eV_per_atom": 0.4, "mean_states_per_eV_per_atom_in_ranges_from_the_fermi_level": {"−1.5 to 0 eV": 0.47, "−0.3 to 0 eV": 0.48, "0 to 0.3 eV": 0.36, "0 to 1.5 eV": 0.57}, "shares_at_the_fermi_level_percent": {"Zr 4d": 57, "Pd 4d": 10, "Cu 3d": 4, "the rest": 29}, "states_at_the_fermi_level_per_eV_per_atom_of_its_element": {"Zr 4d": 0.7, "Pd 4d": 0.094, "Cu 3d": 0.069}}, "ground_state": {"method": "r²SCAN", "program": "our DFT code", "energy_above_hull_meV_per_atom": 31, "magnetic_order": "none"}, "notes_on_the_results": {"notes": ["Within 1.5 eV of the Fermi level the density of states, per eV and atom and averaged over about 0.1 eV, is highest (0.82) at the upper end of that range. Within 1.5 eV of the Fermi level it is lowest (0.34) at +0.30 eV."]}, "run_times": {"this_property": ["Our DFT code, r²SCAN single point with density of states (9 atoms, 726 k-points, 4,000-point k-mesh for the density of states): 1.9 min on 16 vCPUs (Intel Xeon)."]}}